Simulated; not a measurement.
{"material": "amorphous SiO₂/largely crystalline HfO₂ with an oxide layer of 50% Al and 50% Ga", "family": "dipole layers between amorphous silica and largely crystalline hafnia", "design": {"dopant": "Ga", "codopant": "Al", "share": 50}, "added_cations_1e14_per_cm2": {"Al": 3.63, "Ga": 3.63}, "method": "Learned potentials made this structure. NEP89 quenched the two films, and PET-MAD relaxed them, and then, with every mass set to 25 u, melted the middle of the stack at 5000 K, held it at 3200 K for 4.5 ps, cooled it to 1400 K in 9 ps and then to 100 K, and relaxed it. r²SCAN at 500 eV (PAW, Γ point, dipole correction) then relaxed it for up to 12 steps, towards 0.12 eV/Å. Atoms tagged 0 stayed where the potentials put them, and those tagged 2 moved as one body. The undoped stacks' and crystalline oxides' values were calculated beforehand in the DFT code, with the same PAW files. A threshold shift is the vacuum step of a blank, which is the same stack with a layer of HfO₂, less this stack's.", "check_against_measurements": "This method missed its check: for six elements, differences between mean shifts were 0.32 V off, where 0.25 was allowed and predicting no change gives 0.44. That supports a large change's direction, and not its size. The other quantities are unchecked. Measured with Al alone, in other stacks: +40 mV for each 10¹⁴/cm² (Suarez-Segovia et al., IEEE Electron Device Letters), and +0.12 V for 0.56 nm of its oxide (Zheng et al., IEEE Transactions on Electron Devices, 2022). No measured shift was compared for Ga.", "limits": "There is no silicon channel, gate metal or fixed charge, and the layer was put at the interface by hand. The potentials have no explicit long-range electrostatics. PET-MAD's energies favour large dipoles more than r²SCAN's do, so it probably exaggerates differences between layers. The slab's free faces can set its gap. The melt's height is fixed by an assumed volume for each oxide, which the added thickness mostly repeats.", "note": "This is one small glass. Its step scatters from glass to glass by 0.6 to 1.2 V, depending on the layer, so only the mean of many is a prediction. A state's shares are as the DFT code divides it among the atoms, and another division would give other shares.", "zero_of_the_shifts": "The blank only adds HfO₂ to HfO₂, which should shift nothing, yet its vacuum step lies 0.26 ± 0.05 V from that of the stack with no layer, for an unknown cause. So the zero of these shifts is unsure by about that much, and those from the blank were mostly more negative than the measured ones.", "threshold_shift_of_all_cells_V": {"mean": 0.173, "standard_error": 0.076, "cells": 128, "mean_from_the_stack_with_no_layer": 0.437}, "r2SCAN": {"vacuum_step_hafnia_less_silica_eV": -2.24, "slab_gap_eV": 3.713, "highest_filled_state_shares": {"O": 0.96, "Si": 0.02, "Hf": 0.0, "Al": 0.0, "Ga": 0.01}, "lowest_empty_state_shares": {"O": 0.4, "Si": 0.0, "Hf": 0.6, "Al": 0.0, "Ga": 0.0}, "threshold_shift_V": 0.691, "largest_force_left_eV_per_angstrom": 0.117, "dopants": {"Al": {"effective_coordination_number": 4.18, "oxygen_bond_angstrom": 1.807, "share_of_its_oxygens_on_Si": 0.44, "share_of_its_oxygens_on_Hf": 0.44}, "Ga": {"effective_coordination_number": 3.62, "oxygen_bond_angstrom": 1.819, "share_of_its_oxygens_on_Si": 0.54, "share_of_its_oxygens_on_Hf": 0.23}}, "Si_O_Si_bridges": 41, "oxygens_on_one_Si": 14, "O_O_bonds": 0}, "structure_from_the_learned_potentials": {"cell_angstrom": [10.5, 10.5, 29.0], "elements": "O O Si O O O O O O O Si O O O Si Si O O Si Si O O Si Si O O Si O Si Si O Si Si Si Si Si O Si Si O Si O Si O O O O O Si O O O O O O Si O O O O O O O Si O O Si O O O O O Hf O O Hf O O O O O Hf Hf Hf O Hf O O O O Hf O O O Hf O O Hf Hf O O O O O O O Hf O O O Hf Hf Hf O O O O O O O O Hf O O O Hf Hf Hf O Hf O Hf O O Hf O O O O Hf Hf Hf O O O O Al O O O Ga O Al Al O Ga Ga O Al O O O Ga O", "tags": "01011101001011010000100101111100011100000000010100001111011111011111100021121221221111222221221111221121121221112112212122112112122221121122122111111111111111111111", "positions_angstrom": [[8.918, 8.432, 8.615], [3.813, 1.666, 11.902], [9.775, 1.052, 7.382], [7.995, 10.174, 10.226], [9.698, 8.524, 11.13], [5.814, 0.208, 11.362], [4.837, 8.443, 8.213], [9.458, 7.23, 13.455], [6.283, 1.078, 8.829], [0.777, 1.049, 6.794], [3.413, 7.136, 15.487], [5.702, 6.305, 5.785], [1.179, 10.247, 10.857], [4.837, 6.47, 10.148], [7.134, 6.383, 6.657], [1.762, 9.704, 12.315], [3.78, 4.45, 5.53], [2.109, 9.531, 5.669], [1.842, 8.138, 6.511], [5.511, 2.351, 8.184], [6.811, 7.697, 17.663], [2.535, 3.349, 7.484], [4.111, 5.93, 6.181], [8.068, 3.759, 10.715], [6.579, 3.515, 7.961], [3.392, 9.664, 12.35], [0.65, 1.094, 10.135], [2.688, 6.407, 11.505], [8.286, 6.993, 14.579], [8.435, 8.631, 10.151], [4.159, 5.885, 7.805], [8.142, 3.76, 7.683], [2.794, 3.078, 9.053], [10.49, 3.162, 12.498], [1.599, 5.289, 11.17], [10.378, 7.493, 12.125], [8.94, 2.442, 7.082], [2.239, 0.499, 6.368], [9.228, 8.556, 7.025], [8.087, 7.658, 6.255], [5.133, 6.892, 8.648], [8.111, 5.044, 6.658], [3.501, 2.99, 6.219], [4.367, 2.756, 9.252], [4.866, 2.257, 6.709], [0.221, 2.088, 11.343], [2.849, 6.98, 5.862], [6.948, 4.801, 11.113], [3.508, 9.333, 8.543], [3.264, 0.193, 7.649], [6.653, 6.576, 8.199], [2.259, 8.384, 8.08], [7.357, 7.626, 10.754], [0.209, 6.154, 11.205], [1.25, 4.329, 12.551], [4.196, 0.19, 11.384], [0.204, 7.961, 6.567], [2.066, 4.317, 9.944], [7.528, 2.225, 10.787], [4.173, 4.431, 11.932], [4.989, 7.076, 16.054], [0.15, 2.648, 14.024], [8.663, 4.085, 9.194], [6.897, 0.807, 10.321], [3.759, 10.023, 9.956], [9.11, 3.873, 12.044], [4.254, 5.998, 11.604], [1.918, 1.789, 9.437], [10.236, 2.327, 17.504], [9.102, 10.183, 6.772], [2.8, 1.732, 5.437], [9.939, 0.973, 9.002], [10.306, 7.945, 23.137], [5.174, 2.516, 19.692], [8.549, 5.076, 19.848], [6.806, 2.697, 23.139], [1.433, 5.044, 19.824], [1.559, 3.99, 23.511], [3.306, 1.222, 21.749], [4.887, 7.754, 19.304], [10.304, 9.196, 21.553], [3.306, 2.695, 23.137], [5.287, 1.033, 18.15], [10.341, 8.859, 19.417], [2.052, 0.877, 15.986], [8.508, 6.376, 17.997], [8.556, 1.551, 23.563], [3.306, 6.472, 21.751], [6.807, 6.472, 21.751], [8.554, 9.24, 23.511], [8.556, 5.359, 22.038], [10.28, 10.301, 17.982], [10.307, 6.474, 21.747], [1.555, 1.549, 23.561], [1.539, 1.021, 18.045], [7.442, 5.794, 13.772], [1.68, 7.668, 19.51], [10.287, 3.668, 19.476], [3.306, 7.946, 23.138], [5.056, 1.549, 23.563], [1.549, 10.308, 19.896], [2.884, 9.878, 17.822], [10.305, 1.223, 21.75], [1.502, 2.522, 19.473], [5.896, 3.064, 13.792], [5.057, 6.799, 23.563], [5.028, 6.17, 18.057], [6.805, 9.195, 21.554], [10.305, 3.946, 21.557], [8.492, 3.589, 15.537], [6.833, 8.909, 19.416], [8.614, 1.064, 18.295], [6.807, 7.944, 23.138], [10.089, 4.853, 17.812], [8.76, 6.406, 15.999], [5.052, 3.99, 23.512], [8.552, 3.992, 23.513], [1.068, 4.493, 15.807], [6.806, 1.222, 21.751], [7.065, 10.258, 17.957], [8.558, 6.799, 23.563], [5.056, 0.109, 22.038], [8.512, 7.794, 19.576], [6.888, 2.247, 17.87], [3.306, 3.946, 21.553], [3.392, 3.515, 19.439], [6.839, 3.719, 19.43], [1.555, 0.11, 22.036], [5.104, 5.056, 19.892], [5.056, 5.36, 22.039], [5.055, 9.24, 23.511], [8.554, 0.111, 22.038], [6.806, 3.944, 21.555], [8.587, 10.309, 19.935], [3.212, 8.913, 19.511], [1.554, 9.24, 23.509], [3.466, 1.956, 17.992], [8.623, 2.503, 19.702], [3.306, 9.194, 21.554], [10.306, 2.696, 23.139], [1.395, 6.103, 18.044], [1.555, 5.36, 22.039], [1.555, 6.799, 23.563], [5.131, 10.051, 16.389], [2.992, 2.99, 14.134], [1.209, 8.224, 12.633], [2.068, 4.496, 14.372], [1.25, 0.181, 13.457], [5.068, 10.294, 19.779], [2.727, 7.121, 16.995], [3.296, 9.975, 15.985], [3.113, 8.589, 14.89], [4.393, 3.008, 12.888], [6.151, 8.506, 16.13], [3.381, 4.916, 18.006], [6.849, 6.396, 11.966], [7.292, 3.986, 14.293], [7.338, 8.281, 14.88], [10.048, 3.75, 16.259], [5.201, 6.788, 12.623], [6.739, 5.1, 17.905], [10.33, 7.4, 17.943], [1.712, 1.634, 14.332], [3.021, 5.916, 14.554]]}, "structure_after_r2SCAN": {"cell_angstrom": [10.5, 10.5, 29.0], "elements": "O O Si O O O O O O O Si O O O Si Si O O Si Si O O Si Si O O Si O Si Si O Si Si Si Si Si O Si Si O Si O Si O O O O O Si O O O O O O Si O O O O O O O Si O O Si O O O O O Hf O O Hf O O O O O Hf Hf Hf O Hf O O O O Hf O O O Hf O O Hf Hf O O O O O O O Hf O O O Hf Hf Hf O O O O O O O O Hf O O O Hf Hf Hf O Hf O Hf O O Hf O O O O Hf Hf Hf O O O O Al O O O Ga O Al Al O Ga Ga O Al O O O Ga O", "tags": "01011101001011010000100101111100011100000000010100001111011111011111100021121221221111222221221111221121121221112112212122112112122221121122122111111111111111111111", "positions_angstrom": [[8.918, 8.432, 8.615], [3.779, 1.697, 11.717], [9.775, 1.052, 7.382], [8.009, 10.218, 10.228], [9.63, 8.511, 11.119], [5.792, 0.196, 11.364], [4.837, 8.443, 8.213], [9.621, 6.997, 13.302], [6.283, 1.078, 8.829], [0.777, 1.049, 6.794], [3.589, 6.935, 15.199], [5.702, 6.305, 5.785], [1.168, 10.195, 10.698], [4.833, 6.466, 10.143], [7.134, 6.383, 6.657], [1.674, 9.68, 12.177], [3.78, 4.45, 5.53], [2.109, 9.531, 5.669], [1.842, 8.138, 6.511], [5.511, 2.351, 8.184], [6.91, 7.196, 17.312], [2.535, 3.349, 7.484], [4.111, 5.93, 6.181], [8.017, 3.762, 10.675], [6.579, 3.515, 7.961], [3.3, 9.812, 12.424], [0.65, 1.094, 10.088], [2.65, 6.386, 11.442], [8.39, 6.832, 14.346], [8.39, 8.665, 10.121], [4.159, 5.885, 7.805], [8.142, 3.76, 7.683], [2.794, 3.078, 9.053], [10.459, 3.16, 12.44], [1.576, 5.279, 11.062], [10.404, 7.424, 11.959], [8.94, 2.442, 7.082], [2.239, 0.499, 6.368], [9.228, 8.556, 7.025], [8.087, 7.658, 6.255], [5.133, 6.892, 8.648], [8.111, 5.044, 6.658], [3.501, 2.99, 6.219], [4.367, 2.756, 9.252], [4.866, 2.257, 6.709], [0.214, 2.07, 11.321], [2.849, 6.98, 5.862], [6.909, 4.817, 11.035], [3.508, 9.333, 8.543], [3.264, 0.193, 7.649], [6.653, 6.576, 8.199], [2.259, 8.384, 8.08], [7.249, 7.72, 10.701], [0.194, 6.123, 10.98], [1.205, 4.331, 12.458], [4.173, 0.19, 11.354], [0.204, 7.961, 6.567], [2.045, 4.311, 9.872], [7.479, 2.238, 10.794], [4.125, 4.413, 11.83], [5.16, 7.011, 15.681], [0.228, 2.652, 13.98], [8.663, 4.085, 9.194], [6.875, 0.812, 10.323], [3.728, 9.931, 9.996], [9.046, 3.836, 12.046], [4.208, 5.987, 11.572], [1.927, 1.789, 9.432], [10.335, 1.881, 16.956], [9.102, 10.183, 6.772], [2.8, 1.732, 5.437], [9.939, 0.973, 9.002], [10.381, 7.463, 22.618], [5.244, 2.09, 19.204], [8.6, 4.594, 19.393], [6.881, 2.215, 22.621], [1.524, 4.573, 19.272], [1.634, 3.509, 22.992], [3.381, 0.74, 21.231], [4.992, 7.305, 18.903], [10.379, 8.715, 21.035], [3.381, 2.214, 22.618], [5.304, 0.609, 17.66], [10.47, 8.365, 18.914], [2.148, 0.585, 15.575], [8.59, 5.912, 17.614], [8.631, 1.07, 23.045], [3.381, 5.991, 21.233], [6.882, 5.99, 21.232], [8.63, 8.758, 22.993], [8.631, 4.878, 21.52], [10.372, 9.842, 17.507], [10.382, 5.993, 21.229], [1.63, 1.068, 23.043], [1.602, 0.581, 17.596], [7.426, 5.749, 13.54], [1.743, 7.22, 19.088], [10.351, 3.182, 18.974], [3.381, 7.464, 22.62], [5.131, 1.068, 23.044], [1.641, 9.839, 19.398], [3.032, 9.52, 17.353], [10.38, 0.741, 21.232], [1.565, 2.058, 19.004], [5.91, 3.002, 13.585], [5.132, 6.318, 23.045], [5.122, 5.786, 17.584], [6.88, 8.714, 21.036], [10.38, 3.465, 21.038], [8.53, 3.362, 15.157], [6.946, 8.459, 18.946], [8.681, 0.583, 17.71], [6.882, 7.463, 22.62], [10.077, 4.367, 17.377], [8.846, 6.067, 15.659], [5.127, 3.509, 22.993], [8.628, 3.51, 22.995], [1.171, 4.425, 15.62], [6.881, 0.741, 21.233], [7.154, 9.66, 17.269], [8.633, 6.318, 23.045], [5.131, -0.372, 21.52], [8.646, 7.349, 19.152], [6.948, 1.731, 17.376], [3.381, 3.464, 21.035], [3.468, 3.101, 18.92], [6.909, 3.244, 18.904], [1.63, -0.372, 21.517], [5.174, 4.616, 19.387], [5.131, 4.878, 21.52], [5.13, 8.758, 22.993], [8.63, -0.371, 21.52], [6.881, 3.463, 21.037], [8.556, 9.891, 19.383], [3.281, 8.406, 18.972], [1.629, 8.759, 22.991], [3.533, 1.572, 17.521], [8.704, 2.018, 19.133], [3.381, 8.713, 21.035], [10.381, 2.214, 22.621], [1.499, 5.584, 17.476], [1.63, 4.879, 21.52], [1.63, 6.318, 23.045], [5.19, 9.88, 15.862], [3.009, 2.848, 13.939], [1.24, 8.165, 12.431], [2.145, 4.366, 14.161], [0.946, 0.147, 13.219], [5.208, 9.851, 19.264], [3.005, 6.784, 16.773], [3.391, 9.724, 15.498], [2.993, 8.271, 14.586], [4.415, 2.978, 12.723], [6.388, 8.423, 15.91], [3.501, 4.462, 17.47], [6.759, 6.436, 11.844], [7.355, 3.909, 13.968], [7.586, 8.188, 14.672], [10.144, 3.381, 15.759], [5.131, 6.795, 12.595], [6.805, 4.634, 17.412], [10.456, 6.908, 17.482], [1.774, 1.474, 14.034], [3.23, 5.657, 14.335]]}, "run_times": ["melt and quench of 2 cells with the learned potential PET-MAD, 64 runs (164 atoms): 2,013 to 5,082 s each on 4 vCPUs (AMD EPYC, Intel Xeon).", "r²SCAN relaxation, 128 runs (164 atoms): 107 to 628 s each on 16 vCPUs (AMD EPYC, Intel Xeon).", "HSE06 single point, 4 runs (164 atoms): 346 to 918 s each on 16 vCPUs (AMD EPYC, Intel Xeon)."]}